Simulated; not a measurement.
{"formula": "PtCuAu14", "space_group": "Amm2", "property": "Mössbauer parameters", "of": {"nucleus": "197Au"}, "method": {"name": "r²SCAN", "program": "dft", "known_error": "Those of linear gold(I) were 11 to 38% too small, and those of square-planar gold(III) up to 1.9 mm/s off, most of all where the measured one is near zero."}, "notes": ["Spin–orbit coupling is left out, which can move the gradients at and beside Pt and Au. In our tests it moved some heavy elements' by next to nothing, and Bi's in Bi₂Se₃ by over half.", "Where the asymmetry is near 1, the signs and Vzz's axis say little."], "caution": "Some of these results are doubtful; see the notes after them.", "structure": {"cell": {"a": 9.517, "b": 5.787, "c": 9.921}, "sites": [["Pt", "2a", 0, 0, 0], ["Cu", "2a", 0, 0, 0.4996], ["Au", "2b", 0.5, 0, 0.1607], ["Au", "2b", 0.5, 0, 0.6607], ["Au", "4c", 0.2459, 0, 0.3315], ["Au", "4c", 0.2492, 0, 0.8308], ["Au", "4d", 0, 0.2499, 0.2524], ["Au", "4e", 0.5, 0.249, 0.4119], ["Au", "8f", 0.2409, 0.2474, 0.5787]], "relaxed_in": "r²SCAN", "starting_structure": "a calculated one from the Alexandria database"}, "values": {"sites": {"Au1": {"isomer_shift_mm_per_s": null, "quadrupole_splitting_mm_per_s": 0.44, "Vzz_1e21_V_per_m2": 4.17, "asymmetry": 0.02, "Vzz_axis": "along a"}, "Au2": {"isomer_shift_mm_per_s": null, "quadrupole_splitting_mm_per_s": 0.13, "Vzz_1e21_V_per_m2": 1.2, "asymmetry": 0.08, "Vzz_axis": "along a"}, "Au3": {"isomer_shift_mm_per_s": null, "quadrupole_splitting_mm_per_s": 0.33, "Vzz_1e21_V_per_m2": 3.14, "asymmetry": 0.16, "Vzz_axis": "along its bonds to Au and Cu"}, "Au4": {"isomer_shift_mm_per_s": null, "quadrupole_splitting_mm_per_s": -0.33, "Vzz_1e21_V_per_m2": -3.1, "asymmetry": 0.23, "Vzz_axis": "along its bonds to Au and Pt"}, "Au5": {"isomer_shift_mm_per_s": null, "quadrupole_splitting_mm_per_s": -0.97, "Vzz_1e21_V_per_m2": -8.23, "asymmetry": 0.84, "Vzz_axis": "towards a neighbouring Pt"}, "Au6": {"isomer_shift_mm_per_s": null, "quadrupole_splitting_mm_per_s": 0.19}, "Au7": {"isomer_shift_mm_per_s": null, "quadrupole_splitting_mm_per_s": 0.59, "Vzz_1e21_V_per_m2": 4.81, "asymmetry": 0.98}}}, "ground_state": {"method": "r²SCAN", "program": "dft", "energy_above_hull_meV_per_atom": 29, "magnetic_order": "none"}, "notes_on_the_results": {"notes": ["The parameters are for atoms at rest. Velocities are for the γ ray of 77.3 keV. The splitting has the sign of eQVzz, for the ground level's tabulated quadrupole moment Q of +547 mb (Stone, IAEA, INDC(NDS)-0833, 2021). A site's number counts its element's sites in the structure's order.", "At Au1 the isomer shift comes out as −0.62 mm/s.", "At Au1, a coarser mesh of k-points changes the quadrupole splitting by 0.04 mm/s.", "At Au2 the isomer shift comes out as −0.83 mm/s.", "At Au2, a coarser mesh of k-points changes the quadrupole splitting by 0.02 mm/s.", "At Au3 the isomer shift comes out as −0.80 mm/s.", "At Au3, a coarser mesh of k-points changes the quadrupole splitting by 0.03 mm/s.", "At Au4 the isomer shift comes out as −0.86 mm/s.", "At Au4, a coarser mesh of k-points changes the quadrupole splitting by 0.02 mm/s.", "At Au5 the isomer shift comes out as −0.37 mm/s.", "At Au5, a coarser mesh of k-points changes the quadrupole splitting by 0.07 mm/s.", "At Au6 the isomer shift comes out as −0.78 mm/s.", "At Au6, a coarser mesh of k-points changes the quadrupole splitting by 0.05 mm/s.", "So its gradient, in 10²¹ V/m², isn't given as a value: Vzz = +1.66 along a and η = 0.80.", "At Au7 the isomer shift comes out as −0.52 mm/s.", "At Au7, a coarser mesh of k-points changes the quadrupole splitting by 0.04 mm/s.", "At Au7 the asymmetry is so near 1 that the quadrupole splitting and Vzz have no sign.", "By Löwdin's projections in the DFT code, Au1's d orbitals hold 9.78 electrons, and dxy + dx²−y² − (dxz + dyz)/2 − dz² is −0.01, with z along the axis of Vzz; Au5's d orbitals hold 9.76 electrons, and dxy + dx²−y² − (dxz + dyz)/2 − dz² is +0.02, with z along the axis of Vzz; Au7's d orbitals hold 9.77 electrons, and dxy + dx²−y² − (dxz + dyz)/2 − dz² is −0.01, with z along the axis of Vzz. These counts move charge from anions to cations, so they compare only between sites with like neighbours, and to about 0.03 electron. A positive imbalance makes Vzz more positive, but uneven p orbitals, which aren't counted, often outweigh it.", "The isomer shift is against a source in Pt, from the density at the nucleus by a straight line that is fitted to the measured shifts of 12 sites. It misses those by nearly a fifth of their range, so the shift isn't given as a value."]}, "run_times": {"this_property": ["r²SCAN single point with electric field gradients (16 atoms, 847 k-points): 52 s on 16 vCPUs (Intel Xeon).", "r²SCAN single point with electric field gradients on a coarser k-mesh as a check (16 atoms, 336 k-points): 3.0 min on 4 vCPUs (Intel Xeon).", "r²SCAN single point (16 atoms, 864 k-points): 2.4 min on 16 vCPUs (Intel Xeon).", "Together these used 63 vCPU-minutes."]}}